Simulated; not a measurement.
{"formula": "Cs2Rb4BiSb", "space_group": "P-6m2", "property": "spin–orbit splittings at the band edges", "method": {"name": "r²SCAN with spin–orbit coupling", "program": "dft", "known_error": "In our tests on 11 semiconductors with no atom heavier than tellurium, r²SCAN's split-off energies were typically 5% under the measured ones (in Carrier and Wei, arXiv:cond-mat/0403409), while its gaps are usually too narrow, and its spin splittings have had only one test against measurement (Sakano et al., arXiv:1205.3005)."}, "notes": ["The bands, and so the gap, were made self-consistent with spin–orbit coupling, with no atom moved.", "The remaining notes are on the crystal's structure and ground state.", "Without spin–orbit coupling, the gap in r²SCAN+rVV10 of a compound of Pb, Bi or Po can be far wider than the real one, as it is in PbTe and Bi₂Te₃.", "With spin–orbit coupling a gap in r²SCAN+rVV10 is usually too narrow, so it needn't be nearer the real one than the gap without."], "structure": {"cell": {"a": 6.563, "c": 11.091}, "sites": [["Cs", "1a", 0, 0, 0], ["Cs", "1b", 0, 0, 0.5], ["Rb", "2h", "1/3", "2/3", 0.3351], ["Rb", "2i", "2/3", "1/3", 0.1688], ["Bi", "1c", "1/3", "2/3", 0], ["Sb", "1f", "2/3", "1/3", 0.5]], "relaxed_in": "r²SCAN+rVV10", "starting_structure": "a calculated one from the Open Quantum Materials Database"}, "values": {"r²SCAN_gap_without_the_coupling_eV": 0.23, "r²SCAN_gap_with_the_coupling_eV": 0.0}, "ground_state": {"method": "r²SCAN+rVV10", "program": "dft", "energy_above_hull_meV_per_atom": 63, "magnetic_order": "none"}, "notes_on_the_results": {"notes": ["With the coupling any gap is under 0.05 eV in this functional, so there are no band edges to tell of.", "HSE06 with the coupling keeps a gap, of 0.09 eV.", "The remaining notes are on the crystal's structure and ground state.", "Spin–orbit coupling takes the ground state's density of states at the Fermi level from 0.00 to 0.26 per eV per atom."]}, "run_times": {"this_property": ["r²SCAN single point, 2 runs (8 atoms): 18 s (32 k-points) and 22 s (144 k-points) on 4 vCPUs (Intel Xeon).", "r²SCAN single point with band energies, 2 runs (8 atoms, 75 k-points): 31 s (bands at 24 k-points) and 51 s (bands at 49 k-points) on 4 vCPUs (Intel Xeon).", "r²SCAN+SOC single point with band energies (8 atoms, 48 k-points, with a search for the band edges over many further k-points): 54 s on 16 vCPUs (Intel Xeon).", "Together these used 23 vCPU-minutes."]}}